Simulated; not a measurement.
{"formula": "Lu2Hf2O7", "space_group": "C2/m", "property": "lattice thermal conductivity", "of": {"temperature_K": 600}, "method": {"name": "the phonons' Boltzmann equation with three-phonon, four-phonon and isotope scattering, and wave-like tunnelling between branches, on forces from r²SCAN", "program": "The DFT code, phono3py 4.13 and FourPhonon 1.3, with our own scripts for the force constants", "known_error": "In our tests near 300 K, some in PBEsol, crystals that were too anharmonic for this method or had imaginary modes came out at 0.3 to 4 times the measured value."}, "notes": ["The crystal is taken as perfectly ordered, and any mixing of its elements on one kind of site, as in a solid solution, would usually lower the conductivity, and greatly if their masses differ widely.", "An element's sites are numbered in the order in which the structure lists them.", "Wavevectors q are in the reciprocal axes of the conventional cell.", "The values leave out spin–orbit coupling.", "The remaining notes are on the crystal's structure and ground state.", "The gap in r²SCAN is typically 20 to 30% too narrow, by our tests.", "With spin–orbit coupling a gap in r²SCAN is usually too narrow, so it needn't be nearer the real one than the gap without."], "caution": "Some of these results are doubtful; see the notes after them.", "structure": {"cell": {"a": 6.805, "b": 9.298, "c": 5.509, "beta": 100.06}, "sites": [["Lu", "4g", 0, 0.31, 0], ["Hf", "4i", 0.2572, 0, 0.3985], ["O", "2c", 0, 0, 0.5], ["O", "4i", 0.4415, 0, 0.733], ["O", "8j", 0.2315, 0.1759, 0.1989]], "relaxed_in": "r²SCAN", "starting_structure": "a calculated one from the Alexandria database"}, "values": {"conductivity_W_per_m_K": null}, "ground_state": {"method": "r²SCAN", "program": "dft", "energy_above_hull_meV_per_atom": 129, "magnetic_order": "none"}, "notes_on_the_results": {"notes": ["The conductivity isn't settled, since at 600 K the calculated widths of its phonons are on average 9.8% of their frequencies, and we trust this perturbation theory only up to 8%. The fitted force constants give no imaginary phonon.", "The solution itself came to 2.24 W/(m K), as a mean over directions. That and the figures below may be far off, and count as no values. In our tests, crystals that were too anharmonic mostly came out at 0.4 to 0.9 times their measured conductivities, but CuI at 4 times. The force constants were fitted to the forces in 128 randomly displaced supercells, with Born charges found by perturbation theory with r²SCAN.", "By direction, the solution came to 2.46 W/(m K) along a, 2.18 along b and 2.08 along c.", "The heat capacity is 2.47 MJ/(m³ K). In displacements as large as classical thermal motion's, the cubic forces are 21% of the harmonic ones. The strongest bonds set that figure, which says little of a loosely held atom. Over all the modes, most of which carry little heat, the phonons' widths are on average 9.8% of their frequencies. Four-phonon collisions make 25% of the scattering of those that carry the heat.", "Half of the heat is carried by phonons below 44 cm⁻¹, and nine tenths below 395, in a spectrum that reaches 941 and whose widest gap runs from 775 to 880. Half is carried by free paths of over 13 nm, in modes that hold 1.0% of the heat capacity. Half is carried by phonons that are faster than 2.5 km/s, and half by those that live longer than 4.9 ps. These medians follow whichever modes still carry the heat, so more scattering can raise them.", "By frequency, in steps of 100 cm⁻¹ from zero, the shares of the heat are 78, 7, 2, 4, 2 and 3%, with 5% above 600. By branch, counted from the lowest at each wavevector, the first 6 carry 31, 28, 13, 5, 1 and 1%, and the other 27 together 20%.", "These are the 8 modes with the largest shares of the heat on this mesh of 810 wavevectors, each with its number of equivalent wavevectors, its frequency, speed and lifetime, and their joint share: branch 2 at q = (0, 1/5, 0), ×2, 19 cm⁻¹, 2.5 km/s, 60 ps, 2.8%; branch 2 at q = (1/9, 0, 0), ×2, 15 cm⁻¹, 2.8 km/s, 60 ps, 2.3%; branch 1 at q = (0, 1/5, 1/9), ×4, 18 cm⁻¹, 2.5 km/s, 28 ps, 2.0%; branch 2 at q = (0, 0, 1/9), ×2, 17 cm⁻¹, 2.8 km/s, 38 ps, 1.9%; branch 1 at q = (1/9, 0, 0), ×2, 14 cm⁻¹, 2.5 km/s, 59 ps, 1.9%; branch 2 at q = (0, 1/5, 1/9), ×4, 25 cm⁻¹, 3.0 km/s, 17 ps, 1.8%; branch 2 at q = (1/9, 0, −1/9), ×2, 22 cm⁻¹, 2.9 km/s, 30 ps, 1.4%; branch 3 at q = (1/9, 1/5, 0), ×4, 44 cm⁻¹, 4.9 km/s, 5.3 ps, 1.4%. The modes nearest Γ also stand for the longer waves that the mesh misses, so their shares, and those of the lowest frequencies, depend on the mesh. The four-phonon rates are sampled at random, so the lifetime and share of a mode that is scattered mostly that way can be far off.", "It would be 31% higher without four-phonon scattering, the same with one isotope of each element, and 1% lower by relaxation times, which treat every collision as resisting the flow. Tunnelling between modes gives 23% of it, or 0.50 W/(m K), which is left out of the shares of the heat above. Our own correction for the longest sound waves, which phono3py's mesh samples poorly, gives 9% of the conductivity. In grains of 100 nm, whose walls scatter every phonon, it is 1.89 W/(m K), or 84% as much. Of the heat in those grains, tunnelling aside, half is carried below 52 cm⁻¹ and nine tenths below 469, and the lowest three branches carry 66%. With the bulk crystal's tunnelling, the conductivity within such a grain is 2.07 W/(m K) along a, 1.84 along b and 1.78 along c. Tunnelling isn't calculated again for the mean values without four-phonon scattering, with one isotope of each element and in grains, but is held at 0.50 W/(m K).", "By the fitted force constants, the lowest optical mode at Γ is 59 cm⁻¹, moving the atoms mostly along b, with 59% of its kinetic energy on Hf and 37% on O (36% on O3); and the lowest mode of the waves that double the cell, at q = (1/2, 1/2, 0), is 34 cm⁻¹, with 46% of its kinetic energy on Hf, 43% on Lu and 10% on O. Under 40 cm⁻¹ the fit can be off by tens of cm⁻¹, and can hide a weak instability.", "At 600 K its phonons are strongly damped. Heat then also shifts their frequencies, which is left out, and can change the value by a third or more.", "A separate calculation of its harmonic spectrum, by frozen waves, found no imaginary mode at its own wavevectors.", "The remaining notes are on the crystal's structure and ground state.", "Another structure of this formula, one built by analogy in space group Fd-3m, lies 42 meV per atom below the crystal."]}, "run_times": {"this_property": ["Drawing of randomly displaced supercells: 2 s on 4 vCPUs (AMD EPYC).", "r²SCAN single point, 86 runs: from 15 s (33 atoms, 6 k-points) to 47 s (44 atoms, 9 k-points) on 4 vCPUs (AMD EPYC), summing to 38 min.", "r²SCAN single point, 46 runs: from 10 s (55 atoms, 6 k-points) to 32 s (44 atoms, 12 k-points) on 16 vCPUs (AMD EPYC), summing to 14 min.", "r²SCAN DFPT permittivity and Born charges with their ground state (11 atoms, 60 k-points, further k-points of its own for the field's response): 18 s on 16 vCPUs (AMD EPYC).", "phono3py and FourPhonon, phonon Boltzmann transport with three-phonon scattering and randomly sampled four-phonon processes, after a fit of force constants to given forces (11 atoms, 810 three-phonon q-points): 6.4 min on 16 vCPUs (Intel Xeon).", "Together these used 8.0 vCPU-hours."]}}